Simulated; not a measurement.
{"formula": "Ag3MnCl6", "space_group": "P2_1/c", "property": "magnetic ground state among collinear orders", "method": {"name": "r²SCAN+U (U = 1.7 eV on Mn)", "program": "dft", "known_error": "On oxides and halides with a U in our tests, it told rightly whether a magnet has a net moment or is an antiferromagnet in 158 of 184, missed measured ordered moments by 0.3 μB on average, and gave an order to 10 of 11 that really have none. Its competing phases and elements may have used any of our builds. Put on one zero, their energies agreed within 0.13 meV per atom in nine of ten, but about one magnetic run in fifty ended in another state."}, "notes": ["The moments are spins alone, and a site's is that within a sphere whose radius is about 0.4 of its atom's shortest bond.", "A label such as Ag1 counts that element's sites, in the structure's order.", "The polarisation is averaged over about 0.1 eV.", "Moments that are too large can reverse the polarisation's sign, as they do in iron."], "caution": "Some of these results are doubtful; see the notes after them.", "values": {"magnetic_order": "ferromagnetic", "kind_of_order_is_decided_in_this_method": false, "net_moment_μB_per_formula_unit": 4.03, "magnetisation_T": 0.21, "site_moments_μB": {"Ag1": -0.25, "Ag2": -0.04, "Mn": 4.35, "Cl1": -0.06, "Cl2": -0.07}, "spin_polarisation_at_fermi_level_percent": 60, "list_of_orders": [{"order": "parallel spins", "energy_meV_per_magnetic_atom": 0}, {"order": "spins opposed in none of the Mn–Mn pairs at 6.38 Å and half at 6.85 Å", "energy_meV_per_magnetic_atom": 2.7}, {"order": "spins opposed in none of the Mn–Mn pairs at 6.38 Å and all at 6.85 Å", "energy_meV_per_magnetic_atom": 4.5}, {"order": "spins opposed in all of the Mn–Mn pairs at 6.38 Å and all at 6.85 Å", "energy_meV_per_magnetic_atom": 75}]}, "structure": {"cell": {"a": 6.382, "b": 6.775, "c": 11.914, "beta": 121.31}, "sites": [["Ag", "2a", 0, 0, 0], ["Ag", "4e", 0.2007, 0.0894, 0.7361], ["Mn", "2d", 0.5, 0, 0.5], ["Cl", "4e", 0.1149, 0.188, 0.4328], ["Cl", "4e", 0.2388, 0.6888, 0.4173], ["Cl", "4e", 0.423, 0.0621, 0.2773]], "relaxed_in": "r²SCAN+U (U = 1.7 eV on Mn)", "starting_structure": "a calculated one from the Alexandria database"}, "ground_state": {"method": "r²SCAN+U", "program": "dft", "energy_above_hull_meV_per_atom": 29}, "notes_on_the_results": {"notes": ["By their coarse meshes of k-points, the list's energies can be several meV off.", "The crystal's relaxation moved far from the starting structure.", "The magnetic order is undecided, since the lowest states are too close to rank with confidence. One of them has opposed spins and no net moment, and the values are for another.", "This is the lowest state found from 19 collinear starts. The list's distances and energies, per Mn, are from rougher runs with fewer k-points, on the structure relaxed from parallel spins. With the full k-points, and relaxed only where that promised a gain, the best other state of short period (spins opposed in none of the pairs at 6.38 Å and all at 6.85 Å) lies 4.2 meV per Mn higher. An order that turns over less often, as with two layers up and two down, or unevenly, as with one spin in four, lies closer to parallel spins, at +2.4 meV per Mn with the full k-points, but isn't counted as the best other state. The list leaves out further states, from +77 up.", "The electrons with a U may settle in several states, and this is the lowest that a search found in this cell.", "The minority spin has a gap of 3.08 eV, with the Fermi level within 0.05 eV of its lower edge.", "The crystal comes out as a metal with its U, which suits insulators: a U favours moments, and an order of charges or orbitals that would open a gap can be missed."]}}